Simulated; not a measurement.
{"formula": "LaMnAgSi2", "space_group": "I-4m2", "property": "optical response and colour of a metal", "method": {"name": "r²SCAN", "program": "dft", "known_error": "In our tests on 21 metals, its reflectance near 633 nm missed the measured one by 4 percentage points in the median, but by 19 to 28 in copper, TiN and AuAl₂, and in an earlier test by 38 in VN."}, "notes": ["The spectrum is that of independent particles, without local fields or spin–orbit coupling. The free electrons' damping isn't calculated, but taken as 0.1 eV. The transitions between bands are smeared by 0.1 eV, and their lifetimes, which would smooth peaks and dips, are left out.", "A reflectance is a flat surface's at normal incidence, and the colour is that of its mirror reflection in daylight. They and ε are means over polarisations. The film is free-standing and has that mean ε, and the sunlight is AM1.5G. The sphere is far smaller than the wavelength, and a value for a range is a mean over photon energy.", "r²SCAN puts the filled d bands of Ag too high, so any transitions from them begin too low, in a true metal by some tenths of an eV. These are the figures of the magnetic order that is given, and can change much with that order. The plasma energy and colour can be far off if the moments are false. r²SCAN misplaces the f levels of La, so the transitions from or to them are unreliable.", "The lowest plasmon is taken as the first energy at which ε₁ rises through zero with an ε₂ under 2, or under 5 if that zero is sharp. The strongest peak of energy loss can lie far higher. Over 8 eV ε₁ often grazes zero, so the plasmon can be many eV wide, and another zero could have counted. Its energy hasn't been tested against measurement.", "The remaining notes are on the crystal's structure and ground state.", "r²SCAN can give a metal moments that are too large, or that the real one lacks, and can choose the wrong order."], "values": {"unscreened_plasma_energy_of_free_electrons_eV": 3.47, "least_unscreened_plasma_energy_over_polarisations_eV": 3.39, "polarisation_of_plasmon_and_onset": "none, as they are those of the mean ε", "lowest_plasmon_eV": 14.26, "interband_onset_eV": null, "reflectance_percent": {"450 nm": 49, "550 nm": 47, "633 nm": 48, "650 nm": 48}, "permittivity_at_633_nm": {"ε1": 6.1, "ε2": 18}, "interband_ε2": {"0.5 eV": 10, "0.75 eV": 26, "1 eV": 23, "1.25 eV": 23, "1.5 eV": 17, "2 eV": 18, "3 eV": 14, "5 eV": 9.4}, "colour_CIELAB": {"L*": 74, "a*": 1, "b*": -2, "C*": 2}, "sunlight_absorbed_by_an_opaque_piece_percent": 51, "daylight_through_a_10_nm_film_percent": 25, "width_of_hyperbolic_range_eV": 0.0, "absorption_of_a_small_sphere_in_water_um2_per_um3": {"400 to 700 nm": 13, "700 to 1350 nm": 5.7}, "mean_interband_ε2_from_800_to_2500_nm": 21}, "structure": {"cell": {"a": 4.271, "c": 10.578}, "sites": [["La", "2a", 0, 0, 0], ["Mn", "2c", 0, 0.5, 0.25], ["Ag", "2d", 0, 0.5, 0.75], ["Si", "4e", 0, 0, 0.3862]], "relaxed_in": "r²SCAN", "starting_structure": "a calculated one from the Open Quantum Materials Database"}, "ground_state": {"method": "r²SCAN", "program": "dft", "energy_above_hull_meV_per_atom": 26, "magnetic_order": "ferromagnetic"}, "notes_on_the_results": {"notes": ["The free electrons' plasma energy is 3.47 eV (3.4 across c and 3.6 along c). The mean ε₁ first rises through zero at 0.53 eV, but with an ε₂ of 20 that is too damped to count as a plasmon. The lowest zero that is sharp, or has little loss, is the plasmon at 14.26 eV.", "Up to 8 eV, the mean ε₂ of the transitions between bands has a local peak of 27 at 0.8 eV. It is already over 1 at 0.3 eV, the lowest energy that is looked at, so no onset is given. A clear window, in which it stays under 1 just above the plasmon, is looked for only where the plasmon lies under 5 eV.", "At 633 nm, depending on the polarisation, it reflects 46% across c and 52% along c, a contrast of 6 points.", "The absorption of a small sphere of it in water has no strong, clear peak between 0.5 and 5 eV, but rises to 51 μm² per μm³ by 5 eV. The sphere's plasmon needs ε₁ near −3.5 and a small ε₂.", "From 2.45 eV to 4.45 eV, ε₁ is negative for one polarisation and positive for another, and that is the widest of several such stretches. But to count as hyperbolic it has to be larger in size than ε₂ in both, and no such range is 0.05 eV wide. Within that stretch it comes nearest at 2.77 eV, where ε is 3.7 + 15i across c and −4.2 + 17i along c."]}, "run_times": {"this_property": ["r²SCAN single point with independent-particle optics (5 atoms, 1,024 k-points, 75 bands, k·p interpolation between the k-points, spin-polarised): 2.0 min on 4 vCPUs (AMD EPYC)."]}}